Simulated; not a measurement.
{"formula": "YCo4Al", "space_group": "P-6m2", "property": "relaxed structure and formation energy", "method": {"name": "r²SCAN", "program": "dft", "known_error": "On magnetic metals in our tests, it missed measured formation enthalpies by 0.08 eV per atom and volumes by 2% on average. Its competing phases and elements may have used any of our builds. Put on one zero, their energies agreed within 0.13 meV per atom in nine of ten, but about one magnetic run in fifty ended in another state."}, "notes": ["A learned potential took the relaxation's first steps, and DFT finished it. No distortion of lower symmetry was looked for, except any that an order of spins or orbitals brings, so the crystal may be unstable against one.", "The hull is built from a list of measured and predicted phases of these elements, in the same method. Most of those were relaxed by a learned potential and then loosely by DFT, which in a few left the potential's cell as it was.", "In our tests the cohesive energies of 22 transition metals missed by 0.4 eV per atom on average, and a compound carries its elements' errors in proportion.", "The states at the Fermi level are averaged over about 0.1 eV.", "A label such as Co1 counts that element's sites, in the structure's order.", "The formation energy is relative to hcp Y (ferromagnetic in r²SCAN, unlike the real metal; the moments lower that metal by about 40 meV per Y atom), ferromagnetic fcc Co (lower in r²SCAN than its usual form) and fcc Al.", "Our list of phases has no other structure of this formula, so none was compared.", "The relaxed crystal is itself among the listed phases, one from the Materials Project.", "r²SCAN puts the magnetic metals Cr, Fe and Co too low in energy beside many of their compounds, so one that has been made can seem unstable, most of all where that element is among its competing phases. In our tests, the formation energies of CoSb, Co₂P, Zr₂Co, HfCo₂, FeGe, FeSi and Cr₃Si lay about 0.1 to 0.2 eV per atom above measured ones, but those of Pt's alloys with Cr or Fe (CrPt₃, FePt, FePt₃ and Fe₃Pt) lay about as far below.", "r²SCAN can give a metal moments that are too large, or that the real one lacks, and can choose the wrong order."], "values": {"formation_energy_eV_per_atom": -0.19, "energy_above_hull_meV_per_atom": 76, "cohesive_energy_eV_per_atom": 4.63, "band_gap_eV": 0.0, "states_at_fermi_level_per_eV_per_atom": 0.6, "unenhanced_sommerfeld_coefficient_mJ_per_K2_per_mol_of_atoms": 1.42, "density_g_per_cm3": 6.83, "volume_Å3_per_atom": 14.25, "magnetic_order": "ferromagnetic", "kind_of_order_is_decided_in_this_method": true, "net_moment_μB_per_formula_unit": 5.46, "dimensions_of_bonding": 3, "is_polar": false, "nearest_neighbours_Å": {"Co–Co": 2.41, "Co–Al": 2.44, "Y–Al": 2.91}, "neighbours": {"Y": "3 Al at 2.91 Å and 15 Co (3 at 2.91 and 12 at 3.18 Å)", "Co1": "6 Co at 2.41 Å, 3 Y at 2.91 Å and 3 Al at 2.91 Å", "Co2": "6 Co (2 at 2.41, 2 at 2.48 and 2 at 2.57 Å), 2 Al at 2.44 Å and 4 Y at 3.18 Å [icosahedron]", "Al": "9 Co (6 at 2.44 and 3 at 2.91 Å) and 3 Y at 2.91 Å"}, "shortest_distances_of_other_pairs_Å": {"Y–Y": 3.88, "Al–Al": 3.88}, "lowest_mixture_of_other_formulas": [{"formula": "Y3Co8", "space_group": "Im-3m", "share_of_atoms": 0.587, "formation_energy_eV_per_atom": -0.14, "structure_is_by_analogy": true}, {"formula": "CoAl", "space_group": "Pm-3m", "share_of_atoms": 0.333, "formation_energy_eV_per_atom": -0.537, "structure_is_from": "the Materials Project"}, {"formula": "YCo11", "space_group": "I4_1/amd", "share_of_atoms": 0.08, "formation_energy_eV_per_atom": -0.06, "structure_is_from": "our own calculations"}], "energy_above_that_mixture_meV_per_atom": 76}, "measured": ["Measured on YCo4Al (alloy, P6/mmm): saturation moment per atom 0.7 μB (4 K, magnetisation to 9 T)."], "structure": {"cell": {"a": 5.041, "c": 3.885}, "sites": [["Y", "1a", 0, 0, 0], ["Co", "1c", "1/3", "2/3", 0], ["Co", "3k", 0.497, 0.503, 0.5], ["Al", "1e", "2/3", "1/3", 0]], "relaxed_in": "r²SCAN", "before_relaxation": {"source": "a calculated one from the Materials Project", "space_group": "P-6m2", "cell": {"a": 5.046, "c": 3.871}, "sites": [["Y", "1a", 0, 0, 0], ["Co", "1c", "1/3", "2/3", 0], ["Co", "3k", 0.4966, 0.5034, 0.5], ["Al", "1e", "2/3", "1/3", 0]]}}, "run_times": {"relaxation_and_ground_state": ["The learned potential PET-OMat, first guess at the structure, which DFT may not use (6 atoms): 8 s on 4 vCPUs (AMD EPYC).", "r²SCAN single point, 8 runs: from 8 s (6 atoms, 640 k-points, light settings) to 32 s (6 atoms, 640 k-points, spin-polarised, light settings) on 4 vCPUs (AMD EPYC), summing to 2.4 min.", "r²SCAN single point, 7 runs (12 atoms, spin-polarised): from 12 s to 27 s (both of those: 320 k-points, light settings) on 16 vCPUs (AMD EPYC), summing to 2.4 min.", "r²SCAN relaxation, 3 runs (spin-polarised): from 12 s (6 atoms, 640 k-points, 5 steps) to 36 s (12 atoms, 210 k-points, 6 steps) on 16 vCPUs (AMD EPYC), summing to 71 s.", "r²SCAN single point with band energies (6 atoms, 1,300 k-points, bands at 213 k-points, spin-polarised): 18 s on 16 vCPUs (AMD EPYC).", "Together these used 71 vCPU-minutes."]}}